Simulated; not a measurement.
{"formula": "Ba2HfSnO6", "space_group": "Fm-3m", "property": "refractive index and optical absorption", "method": {"name": "r²SCAN by independent particles, moved to HSE06's gap, without excitons, local fields, phonons or spin–orbit coupling", "program": "our DFT code", "known_error": "In our tests on 54 crystals with direct gaps over 1.2 eV, it missed the refractive index measured below the gap by 3% on average, while Abbe numbers were about a quarter too high, and absorption near the edge was often only half the measured."}, "notes": ["The remaining notes are on the crystal's structure and ground state.", "The gap in r²SCAN is typically 20 to 30% too narrow, by our tests."], "structure": {"cell": {"a": 8.304}, "sites": [["Ba", "8c", 0.25, 0.25, 0.25], ["Hf", "4a", 0, 0, 0], ["Sn", "4b", 0.5, 0.5, 0.5], ["O", "24e", 0.2505, 0, 0]], "relaxed_in": "r²SCAN", "starting_structure": "a calculated one from the Alexandria database"}, "values": {"refractive_index_at_long_wavelengths": 1.99, "electronic_permittivity": 3.94, "refractive_index_at_589_nm": 2.02, "abbe_number": 45, "onset_of_direct_absorption_at_1_per_μm_eV": 6.21, "onset_above_band_gap_eV": 0.38, "onset_of_direct_absorption_at_10_per_μm_eV": 6.75, "direct_absorption_at_589_nm_per_μm": 0, "efficiency_of_an_ideal_solar_cell_0.5_μm_thick_by_direct_absorption_percent": 0.0}, "ground_state": {"method": "r²SCAN", "program": "our DFT code", "energy_above_hull_meV_per_atom": 0, "magnetic_order": "none"}, "repeats": [{"of": "an absorption spectrum", "report": ["Optical spectrum by independent particles, in VASP with r²SCAN, on the structure that r²SCAN relaxed in our DFT code, without excitons, local fields, phonons or spin–orbit coupling. It takes from our DFT code what the highest bands add to ε₁. VASP's own direct gap at our DFT code's k-point is 4.85 eV, against 4.85 in our DFT code. VASP's spectrum is moved to the first run's gaps in HSE06, which weren't repeated here.", "It gives: Kane energy of the transition across the least direct gap, 0.00 eV; photon energy at which absorption reaches 1 per μm, 6.25 eV; height of the onset of absorption above the band gap, 0.43 eV; absorption coefficient at 589 nm, 0.00 per μm; spread of the onset of absorption between polarisations, 0.00 eV; refractive index at 589 nm, 2.02; birefringence at 589 nm, 0.000; electronic permittivity by independent particles, 3.94; Abbe number, 45.1; long-wave birefringence by independent particles, 0.000; limiting solar efficiency of a film 500 nm thick, 0.0%."]}], "notes_on_the_results": {"notes": ["Every transition is moved up by 0.98 eV, which makes the least direct gap 5.83 eV, as in HSE06. That is also its band gap.", "The transition across r²SCAN's least direct gap, at Γ, is forbidden or nearly so: its Kane energy 2|p|²/m is under 0.01 eV. The first transition at that point whose mean Kane energy is 1 eV or more lies 0.37 eV higher.", "Direct absorption that is under 1 per μm, but can still matter in a thick piece, begins at the least direct gap of 5.83 eV.", "Up to 13 eV, the mean ε₂, smoothed, has peaks of 7.7 at 7.7 eV, 4.7 at 9.7 eV and 4.9 at 10.5 eV.", "The onsets share the error of HSE06's gap. In our tests on crystals other than halides to which it gave 4 to 6 eV, HSE06 missed 14 measured band gaps by 0.4 eV on average, nearly always too narrow, and 28 edges of absorption by as much, either way."]}, "run_times": {"this_property": ["Our DFT code, HSE06 single point (10 atoms, 4×4×4 k-mesh): 7 s on 16 vCPUs (AMD EPYC).", "Our DFT code, r²SCAN single point with independent-particle optics, 2 runs (10 atoms, 5×5×5 k-mesh): 6 s (1 k-point for the optics, 35 empty bands) and 77 s (46 empty bands) on 4 vCPUs (AMD EPYC).", "Together these used 7.4 vCPU-minutes."]}}